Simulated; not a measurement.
{"material": "amorphous Zr₅₇P₁₈Pt₁₃Ni₁₂", "family": "amorphous metals", "design": {"base": "Zr", "second": "P", "second_percent": 18, "third": "Ni", "third_percent": 12, "fourth": "Pt", "fourth_percent": 13}, "nominal_atomic_percent": {"Ni": 12.0, "P": 18.0, "Pt": 13.0, "Zr": 57.0}, "method": "One cell of this glass, which learned potentials quenched from the melt and DFT then relaxed. One cell's values scatter about the glass's. So fast a quench leaves more disorder than a real glass has, and the composition may really crystallise or unmix. VASP then calculated the cells in r²SCAN at one k-point, without spin. A cell counts as relaxed if no force is over 0.15 eV/Å. For the moduli, our DFT code relaxed the atoms of this cell further, to a tolerance of 0.01 eV/Å, in r²SCAN at one k-point, at VASP's volume and with spin treated as in VASP. No atom moved by more than 0.02 Å. Our DFT code then relaxed the atoms again under each of six strains, at ±1%. A cell gives no moduli if an atom then moves by over 0.15 Å. One k-point is coarse for a metal, so a finer mesh could move the moduli either way. The moduli are Voigt's averages, an upper bound. Neighbours are counted within the mean of their solid-angle shells (but within 0.4 Å of the sum of their covalent radii for a pair of B or P with B, Si, P or Ge), and their means are over the atoms. The mean bond length averages each kind of bond's median. The formation energy is from the elements' crystals and molecules, whose runs had their own cutoff and k-meshes, with no correction.", "check_against_measurements": {"summary": "Against measurements on amorphous metals, this method's mean error, and its root-mean-square error in a change, were: density 3% high and 9% (31 cases); Young's modulus 9% low and 17% (58 cases, and 2 with no value). Over amorphous materials of all sorts, they were 1% high and 2% for 50 bond lengths, and 1% high and 13% for 53 coordination numbers. No formation energy or thermal conductivity was compared. Magnetisations were compared almost only for alloys rich in Fe, Co and Ni. The spins start parallel, so a dilute alloy can keep a moment here and really be no ferromagnet, as Co₄₅Y₅₅ did, with 0.12 T. Moduli for which DFT relaxed the atoms under strain, as here, weren't compared with measurements. In those that were, a learned potential proposed how the atoms shift, which relaxes them less fully, and so gives stiffer values. So this record's method is probably further below measured moduli, on average, than that comparison shows.", "properties": {"density": {"bar": "missed, with an error in a change of 9%, against a bar of 5.5% and 80% for predicting no change", "least_change_taken_as_resolved": "10%"}, "Young's modulus": {"bar": "unchecked", "least_change_taken_as_resolved": "22%"}}}, "atoms_in_the_cell": {"Ni": 12, "P": 18, "Pt": 13, "Zr": 57}, "density_g_per_cm3": 7.993, "youngs_modulus_gpa": 101.613, "mean_coordination": 11.62, "mean_bond_length_angstrom": 2.975, "formation_energy_ev_per_atom": -0.838, "bulk_modulus_gpa": 134.748, "shear_modulus_gpa": 36.969, "failures": [], "structure_from_the_learned_potential": {"cubic_cell_side_angstrom": 12.349, "positions_angstrom": {"Ni": [[2.079, 12.053, 6.86], [11.7, 5.055, 12.243], [10.329, 8.688, 5.024], [8.84, 5.809, 7.645], [10.525, 0.84, 10.811], [10.713, 7.959, 2.687], [7.578, 0.741, 5.847], [7.401, 3.846, 1.807], [5.272, 6.914, 3.817], [4.477, 4.549, 1.418], [3.846, 7.188, 1.547], [5.869, 8.904, 9.733]], "P": [[5.784, 4.063, 6.849], [2.532, 8.437, 3.205], [5.483, 1.578, 11.547], [8.879, 7.938, 6.645], [2.813, 3.521, 4.936], [0.868, 3.128, 8.011], [6.287, 1.872, 4.291], [9.271, 2.598, 10.307], [5.41, 8.195, 7.658], [1.775, 7.416, 11.219], [0.022, 11.642, 6.047], [0.425, 2.968, 0.81], [10.984, 3.308, 5.084], [7.514, 10.706, 9.907], [11.328, 9.325, 9.192], [1.497, 6.852, 7.264], [1.364, 0.214, 2.985], [6.443, 11.674, 1.627]], "Pt": [[7.248, 6.683, 11.228], [3.521, 4.603, 10.052], [8.787, 11.0, 4.688], [9.094, 8.307, 0.211], [5.623, 9.186, 5.17], [7.69, 5.631, 3.664], [5.986, 0.327, 7.823], [9.592, 3.737, 3.103], [1.698, 10.361, 1.731], [11.388, 9.846, 0.924], [2.338, 0.029, 11.15], [2.506, 10.678, 9.133], [10.079, 0.138, 1.024]], "Zr": [[0.333, 7.722, 4.541], [3.262, 4.573, 7.258], [11.344, 7.46, 11.18], [0.769, 9.945, 11.056], [5.907, 5.877, 8.993], [5.176, 2.64, 9.145], [9.949, 2.895, 0.488], [7.812, 3.564, 8.39], [4.504, 6.6, 11.512], [8.626, 8.235, 9.357], [3.18, 7.94, 9.015], [11.568, 1.773, 2.977], [4.204, 10.648, 7.14], [1.03, 9.513, 7.176], [10.19, 0.824, 5.83], [3.125, 2.509, 11.854], [10.681, 3.521, 7.708], [2.591, 10.82, 4.473], [10.039, 5.93, 5.046], [9.978, 10.681, 11.039], [3.482, 9.447, 11.905], [3.801, 12.104, 1.166], [6.614, 9.551, 12.124], [12.171, 4.9, 2.693], [7.283, 10.222, 7.125], [4.412, 1.612, 6.06], [2.65, 5.776, 3.345], [6.001, 11.643, 4.225], [2.618, 1.349, 8.73], [12.111, 12.265, 8.7], [0.949, 5.405, 9.465], [10.308, 10.249, 7.031], [5.614, 2.072, 1.751], [8.761, 10.377, 1.958], [0.605, 4.885, 5.809], [6.401, 6.494, 1.495], [1.979, 5.097, 0.367], [9.555, 5.991, 1.407], [3.416, 7.759, 5.691], [4.999, 11.708, 10.142], [9.69, 5.223, 10.32], [0.955, 1.743, 5.65], [8.432, 1.061, 2.963], [7.726, 0.403, 11.822], [0.343, 0.274, 0.47], [5.244, 4.284, 4.14], [7.978, 8.307, 3.943], [11.526, 10.919, 3.612], [11.189, 7.041, 7.757], [8.121, 3.34, 5.447], [2.424, 2.597, 2.583], [12.223, 2.74, 10.535], [4.921, 9.346, 2.512], [8.78, 0.489, 8.609], [6.921, 3.905, 11.621], [0.783, 7.734, 1.354], [6.718, 6.462, 6.118]]}}, "structure_relaxed_by_dft": {"cubic_cell_side_angstrom": 12.318, "positions_angstrom": {"Ni": [[2.106, 12.049, 6.767], [11.66, 4.998, 12.247], [10.296, 8.616, 5.067], [8.847, 5.758, 7.617], [10.54, 0.822, 10.753], [10.651, 7.964, 2.708], [7.591, 0.72, 5.886], [7.358, 3.852, 1.802], [5.208, 6.825, 3.792], [4.474, 4.609, 1.479], [3.832, 7.232, 1.538], [5.67, 8.901, 9.736]], "P": [[5.814, 4.082, 6.849], [2.489, 8.392, 3.17], [5.428, 1.597, 11.535], [8.85, 7.911, 6.687], [2.776, 3.52, 4.868], [0.902, 3.147, 7.926], [6.228, 1.829, 4.337], [9.334, 2.589, 10.274], [5.322, 8.139, 7.656], [1.739, 7.398, 11.193], [0.017, 11.643, 6.06], [0.424, 2.996, 0.784], [10.927, 3.285, 5.067], [7.469, 10.672, 9.923], [11.316, 9.286, 9.202], [1.473, 6.853, 7.206], [1.361, 0.228, 2.994], [6.428, 11.699, 1.671]], "Pt": [[7.257, 6.663, 11.235], [3.562, 4.614, 9.93], [8.793, 10.949, 4.702], [9.079, 8.312, 0.248], [5.627, 9.082, 5.159], [7.655, 5.635, 3.644], [5.931, 0.337, 7.789], [9.515, 3.731, 3.119], [1.732, 10.346, 1.754], [11.356, 9.82, 0.938], [2.259, 0.095, 11.066], [2.44, 10.667, 9.073], [10.06, 0.127, 0.985]], "Zr": [[0.291, 7.673, 4.558], [3.316, 4.611, 7.105], [11.351, 7.396, 11.176], [0.783, 9.956, 11.057], [5.96, 5.845, 8.986], [5.19, 2.617, 9.086], [9.953, 2.894, 0.507], [7.84, 3.525, 8.406], [4.515, 6.518, 11.483], [8.632, 8.23, 9.387], [3.108, 7.905, 9.011], [11.526, 1.771, 2.924], [4.193, 10.591, 7.15], [1.03, 9.48, 7.08], [10.171, 0.812, 5.801], [3.084, 2.57, 11.739], [10.655, 3.433, 7.707], [2.616, 10.804, 4.481], [9.988, 5.914, 5.091], [9.945, 10.658, 11.018], [3.51, 9.37, 11.914], [3.874, 12.014, 0.972], [6.553, 9.56, 12.141], [12.145, 4.909, 2.696], [7.228, 10.091, 7.21], [4.296, 1.533, 6.004], [2.675, 5.736, 3.32], [6.094, 11.554, 4.323], [2.591, 1.365, 8.664], [12.115, 12.239, 8.681], [1.02, 5.387, 9.403], [10.279, 10.22, 7.027], [5.567, 2.097, 1.78], [8.723, 10.403, 1.946], [0.589, 4.863, 5.791], [6.387, 6.564, 1.494], [1.985, 5.121, 0.383], [9.544, 6.002, 1.427], [3.369, 7.744, 5.645], [4.927, 11.668, 10.112], [9.742, 5.205, 10.261], [0.915, 1.743, 5.547], [8.391, 1.099, 2.933], [7.673, 0.428, 11.816], [0.349, 0.298, 0.493], [5.274, 4.249, 4.169], [8.021, 8.323, 3.911], [11.506, 10.921, 3.598], [11.173, 7.012, 7.746], [8.083, 3.284, 5.497], [2.435, 2.576, 2.525], [12.225, 2.776, 10.498], [4.88, 9.356, 2.559], [8.754, 0.48, 8.558], [7.021, 3.883, 11.562], [0.762, 7.731, 1.343], [6.716, 6.473, 6.101]]}}, "run_times": ["tight r²SCAN relaxation in our DFT code, 6 runs (100 atoms): 37 to 135 s each on 16 vCPUs (AMD EPYC, Intel Xeon).", "r²SCAN relaxations in our DFT code at a strain of each sign, 21 runs (100 atoms): 98 to 350 s each on 16 vCPUs (AMD EPYC, Intel Xeon)."]}